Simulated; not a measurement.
{"formula": "UNiAl", "space_group": "P-62m", "property": "magnetic ground state among collinear orders", "method": {"name": "r²SCAN", "program": "dft", "known_error": "On compounds of Ce, Yb and the actinides in our tests, it told rightly whether a magnet has a net moment or is an antiferromagnet in 29 of 41, and gave moments to 30 of 43 that have no magnetic order."}, "notes": ["The moments are spins alone, and a site's is that within a sphere whose radius is about 0.4 of its atom's shortest bond.", "A label such as Ni1 counts that element's sites, in the structure's order.", "The values with spin–orbit coupling rest on a further run, with no atom moved and the spins started along c. All the others leave it out.", "A partly filled 5f shell has several states in r²SCAN, and a calculation can end in one that is up to 0.1 eV per atom above the lowest, with another gap and another ranking of the magnetic orders. In our tests, r²SCAN's volumes for metals with moments on uranium ran from 4% too small to 7% too large.", "The moments on uranium are the spins alone, without the orbital moment, which opposes the spin and is usually as large or larger. The real moments on uranium, and their order, may be quite different, and in many such metals they vanish.", "DFT can miss strong correlation in the 5f bands of uranium, so the real states at the Fermi level may be quite different.", "r²SCAN can give a metal moments that are too large, or that the real one lacks, and can choose the wrong order."], "caution": "Some of these results are doubtful; see the notes after them.", "values": {"magnetic_order": "antiferromagnetic", "kind_of_order_is_decided_in_this_method": true, "net_moment_μB_per_formula_unit": 0.0, "site_moments_μB": {"U": [1.95, -1.95, 1.86, -1.86], "Ni1": [0.05, -0.05]}, "with_spin_orbit": {"sizes_of_spin_moments_μB": {"U": {"from": 1.68, "to": 1.78}}}, "without_it_on_the_same_k_points": {"sizes_of_spin_moments_μB": {"U": 1.92}}, "list_of_orders": [{"order": "the ground state's order (spins opposed in 2/3 of the U–U pairs at 3.47 Å, all at 4.00 Å, 2/3 at 5.03 Å and none at 6.66 Å)", "energy_meV_per_magnetic_atom": -8.9}, {"order": "spins opposed in 2/3 of the U–U pairs at 3.47 Å, all at 4.00 Å, none at 5.03 Å and 2/3 at 6.66 Å", "energy_meV_per_magnetic_atom": -8.1}, {"order": "spins opposed in 2/3 of the U–U pairs at 3.47 Å, all at 4.00 Å, 2/3 at 5.03 Å and 2/3 at 6.66 Å", "energy_meV_per_magnetic_atom": -7.1}, {"order": "parallel spins", "energy_meV_per_magnetic_atom": 0}]}, "structure": {"cell": {"a": 6.767, "c": 3.985}, "sites": [["U", "3f", 0.4289, 0, 0], ["Ni", "1a", 0, 0, 0], ["Ni", "2d", "1/3", "2/3", 0.5], ["Al", "3g", 0.7688, 0, 0.5]], "relaxed_in": "r²SCAN", "starting_structure": "a calculated one from the Materials Project"}, "measured": ["The measured magnetic order of its U atoms is antiferromagnetic (quoted by Fang et al., arXiv:2403.02295, 2024).", "A real order can be non-collinear, or repeat over a longer distance than any of the few arrangements that are calculated."], "ground_state": {"method": "r²SCAN", "program": "dft", "energy_above_hull_meV_per_atom": 77}, "notes_on_the_results": {"notes": ["By their coarse meshes of k-points, the list's energies can be several meV off.", "Spins are opposed in 2/3 of the U–U pairs at 3.48 Å and in all at 3.98 Å.", "This is the lowest state found from ten collinear starts. The list's distances and energies, per U, are from rougher runs with fewer k-points, on the structure relaxed from parallel spins. With the two compared states relaxed and with the full k-points, this state lies 8.9 meV per U below parallel spins. The list leaves out further states, from +9.1 up.", "In its magnetic order, a distortion strains the crystal by up to 0.2% and shifts atoms by up to 0.01 Å, which is averaged out in the structure that is given.", "Spin–orbit coupling takes the ground state's density of states at the Fermi level from 0.52 to 0.71 per eV per atom. So large a change may come from a sharp peak, and is then unreliable."]}}